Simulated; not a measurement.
{"formula": "La2NiGe", "space_group": "Pnma", "property": "optical response and colour of a metal", "method": {"name": "r²SCAN", "program": "dft", "known_error": "In our tests on 21 metals, its reflectance near 633 nm missed the measured one by 4 percentage points in the median, but by 19 to 28 in copper, TiN and AuAl₂, and in an earlier test by 38 in VN."}, "notes": ["The spectrum is that of independent particles, without local fields or spin–orbit coupling. The free electrons' damping isn't calculated, but taken as 0.1 eV. The transitions between bands are smeared by 0.1 eV, and their lifetimes, which would smooth peaks and dips, are left out.", "A reflectance is a flat surface's at normal incidence, and the colour is that of its mirror reflection in daylight. They and ε are means over polarisations. The film is free-standing and has that mean ε, and the sunlight is AM1.5G. The sphere is far smaller than the wavelength, and a value for a range is a mean over photon energy.", "r²SCAN misplaces the f levels of La, so the transitions from or to them are unreliable.", "The lowest plasmon is taken as the first energy at which ε₁ rises through zero with an ε₂ under 2, or under 5 if that zero is sharp. The strongest peak of energy loss can lie far higher. Over 8 eV ε₁ often grazes zero, so the plasmon can be many eV wide, and another zero could have counted. Its energy hasn't been tested against measurement."], "values": {"unscreened_plasma_energy_of_free_electrons_eV": 1.64, "least_unscreened_plasma_energy_over_polarisations_eV": 1.46, "polarisation_of_plasmon_and_onset": "along b", "lowest_plasmon_eV": 12.96, "interband_onset_eV": null, "reflectance_percent": {"450 nm": 48, "550 nm": 49, "633 nm": 52, "650 nm": 52}, "permittivity_at_633_nm": {"ε1": 1.4, "ε2": 19}, "interband_ε2": {"0.5 eV": 39, "0.75 eV": 34, "1 eV": 32, "1.25 eV": 29, "1.5 eV": 24, "2 eV": 18, "3 eV": 12, "5 eV": 8.4}, "colour_CIELAB": {"L*": 76, "a*": 1, "b*": 1, "C*": 2}, "sunlight_absorbed_by_an_opaque_piece_percent": 47, "daylight_through_a_10_nm_film_percent": 27, "width_of_hyperbolic_range_eV": 0.0, "absorption_of_a_small_sphere_in_water_um2_per_um3": {"400 to 700 nm": 16, "700 to 1350 nm": 5.1}, "mean_interband_ε2_from_800_to_2500_nm": 31}, "structure": {"cell": {"a": 8.099, "b": 4.447, "c": 11.254}, "sites": [["La", "4c", 0.0454, 0.25, 0.2027], ["La", "4c", 0.2951, 0.25, 0.9575], ["Ni", "4c", 0.4213, 0.25, 0.5264], ["Ge", "4c", 0.172, 0.25, 0.6622]], "relaxed_in": "r²SCAN", "starting_structure": "a guess, made by putting other elements into another crystal's structure, and relaxing or resizing it with learned potentials"}, "ground_state": {"method": "r²SCAN", "program": "dft", "energy_above_hull_meV_per_atom": 1, "magnetic_order": "none"}, "notes_on_the_results": {"notes": ["The free electrons' plasma energy is 1.64 eV (1.6 along a, 1.8 along b and 1.5 along c). The plasmon is given for light polarised along b, where the crystal conducts best. That polarisation's ε₁ first rises through zero at 0.56 eV, but with an ε₂ of 33 that is too damped to count as a plasmon. The lowest zero that is sharp, or has little loss, is the plasmon at 12.96 eV.", "For light polarised along b, the ε₂ of the transitions between bands is already over 1 at 0.3 eV, the lowest energy that is looked at, so no onset is given. A clear window, in which it stays under 1 just above the plasmon, is looked for only where the plasmon lies under 5 eV.", "At 633 nm, depending on the polarisation, it reflects 51% along a, 53% along b and 51% along c, a contrast of 2 points.", "The absorption of a small sphere of it in water has no strong, clear peak between 0.5 and 5 eV, but rises to 56 μm² per μm³ by 5 eV. The sphere's plasmon needs ε₁ near −3.5 and a small ε₂.", "From 2.80 eV to 3.48 eV, ε₁ is negative for one polarisation and positive for another, and that is the widest of several such stretches. But to count as hyperbolic it has to be larger in size than ε₂ in both, and no such range is 0.05 eV wide. Within that stretch it comes nearest at 3.14 eV, where ε is −0.98 + 12i along a, −2.0 + 12i along b and 2.0 + 13i along c."]}, "run_times": {"this_property": ["r²SCAN single point with independent-particle optics (16 atoms, 168 k-points, 84-point k-mesh for the optics, 337 bands, k·p interpolation between the k-points): 94 s on 16 vCPUs (AMD EPYC)."]}}